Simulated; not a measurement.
{"formula": "Y5Co2Rh", "space_group": "I4/mcm", "property": "magnetic ground state among collinear orders", "method": {"name": "r²SCAN", "program": "dft", "known_error": "On metals of V to Ni other than oxides and halides in our tests, it told rightly whether a magnet has a net moment or is an antiferromagnet in 82 of 96, made strong magnets' net moments 14% too large on average, and gave moments to 13 of 22 that have no magnetic order. Its competing phases and elements may have used any of our builds. Put on one zero, their energies agreed within 0.13 meV per atom in nine of ten, but about one magnetic run in fifty ended in another state."}, "notes": ["The moments are spins alone, and a site's is that within a sphere whose radius is about 0.4 of its atom's shortest bond.", "A label such as Y2 counts that element's sites, in the structure's order.", "r²SCAN puts the magnetic metals Cr, Fe and Co too low in energy beside many of their compounds, so one that has been made can seem unstable, most of all where that element is among its competing phases.", "Plain r²SCAN's moments in the antiferromagnetic metals that we tested were about right where the measured ones are large, but 1 to 2 μB too high where those are about 2 μB or less. Plain r²SCAN also gives moments, small or large, to many metals that have no magnetic order."], "caution": "Some of these results are doubtful; see the notes after them.", "values": {"magnetic_order": "antiferromagnetic", "kind_of_order_is_decided_in_this_method": true, "net_moment_μB_per_formula_unit": 0.0, "site_moments_μB": {"Y2": [0.12, -0.12, 0.03, -0.03], "Co": [1.21, -1.21, 1.15, -1.15]}, "list_of_orders": [{"order": "the ground state's order (spins opposed in half of the Co–Co pairs at 4.08 Å and all at 7.47 Å)", "energy_meV_per_magnetic_atom": -5.9}, {"order": "spins opposed in half of the Co–Co pairs at 4.08 Å and none at 7.47 Å", "energy_meV_per_magnetic_atom": -3.3}, {"order": "spins opposed in none of the Co–Co pairs at 4.08 Å and all at 7.47 Å", "energy_meV_per_magnetic_atom": -2.5}, {"order": "parallel spins", "energy_meV_per_magnetic_atom": 0}]}, "structure": {"cell": {"a": 7.096, "c": 14.629}, "sites": [["Y", "4c", 0, 0, 0], ["Y", "16l", 0.1771, 0.6771, 0.1438], ["Co", "8h", 0.3916, 0.8916, 0], ["Rh", "4a", 0, 0, 0.25]], "relaxed_in": "r²SCAN", "starting_structure": "a calculated one from the Alexandria database"}, "ground_state": {"method": "r²SCAN", "program": "dft", "energy_above_hull_meV_per_atom": 51}, "notes_on_the_results": {"notes": ["By their coarse meshes of k-points, the list's energies can be several meV off.", "Spins are parallel out to 2.18 Å, and opposed in half of the Co–Co pairs at 4.08 Å and in all at 5.77 Å. The spins form alternating (110) layers, 1.1 to 2.8 Å apart.", "This is the lowest state found from ten collinear starts. The list's distances and energies, per Co, are from rougher runs with fewer k-points, on the structure relaxed from parallel spins. With the two compared states relaxed and with the full k-points, this state lies 6.8 meV per Co below parallel spins. The list leaves out further states, from +29 up.", "In its magnetic order, a distortion strains the crystal by up to 0.7%, which is averaged out in the structure that is given."]}}